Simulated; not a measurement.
{"property": "migration barrier, by several methods", "host": "Al2O3", "host_structure": "corundum", "defect": "interstitial Ge", "charge": 0, "unpaired_electrons": 0, "definition": "The highest point of the lowest path that was found on which the guest can travel without end in at least one direction, counted from the defect's lowest form (a form is a relaxed local minimum), at a fixed charge and spin. As for diffusion in equilibrium, the path needn't pass through that form, though a guest that starts there has to get out of it first. The guest may take a host atom's site while that atom stays beside it (within 3.3 Å for the lowest form, unless the path has a lower one, and about 4.7 Å on the way, or 0.3 Å more in the larger cell). It leaves out the energy to form the defect, and any trapping at others. That path is r²SCAN's, for travel within the (0 0 1) plane. A rough first look in r²SCAN tried the charges +4, +2 and 0. This one was taken as the lowest of those over part of the gap. It needn't be the stable one at a given Fermi level.", "in_every_method": "The structures are r²SCAN's, in fixed supercells on the host's r²SCAN lattice, and the other methods' values are at those. A method shares the doubts of those that it builds on. There is no zero-point, thermal or spin–orbit term, and the two functionals have no added dispersion term. The values are for supercells with no spin polarisation, and a state with opposite moments on two parts of the defect can be lower.", "check_against_measurements": "The only measured barriers of interstitials in oxides were of H, Li and He in TiO₂, SnO₂ and In₂O₃. The methods agreed far better with each other than with those. The search can miss a lower form or path, which no later method would mend, and a measured barrier can include trapping or be along a harder direction.", "methods": [{"method": "r²SCAN", "program": "dft", "how": "Plane-wave PAW DFT, on the host's r²SCAN lattice, with the supercell fixed and all atoms free. Forms were relaxed from many starts and joined by climbing-image elastic bands, in r²SCAN at 420 eV, in 80 sites with one mean-value k-point. The search then went on from its low forms and hops in 270 sites with the Γ point. In all it took 109 relaxations and 83 bands in r²SCAN. r²SCAN's barrier is from single points on the deciding structures, at 520 eV with one mean-value k-point. Those runs were made earlier, and aren't among the times below.", "known_error": "It missed 5 measured barriers in oxides by 0.42 eV on average (at worst 1.16 too low).", "barrier_eV": 1.99}, {"method": "HSE06", "program": "dft", "how": "r²SCAN's value, plus the change from r²SCAN to HSE06 in self-consistent single points, in 80 sites at 520 eV with one mean-value k-point.", "known_error": "It missed 5 measured barriers in oxides by 0.44 eV on average (at worst 1.17 too low).", "barrier_eV": 1.92}, {"method": "RPA+ on r²SCAN's orbitals", "program": "dft", "how": "r²SCAN's value, plus the change from r²SCAN to exact exchange with random-phase correlation and a local short-range correction, evaluated once on r²SCAN's orbitals. That is for the whole cell of 80 sites at 500 eV, without the cores' correlation, at the one k-point (½, ½, 0).", "known_error": "It missed 5 measured barriers in oxides by 0.47 eV on average (at worst 1.16 too low). Another k-point moved its change by up to 0.24 eV in a test with a small gap, and by 0.03 or less in four others.", "barrier_eV": 2.05, "each_run_with_its_scf": ["5.4 minutes on 32 vCPUs, with 14 GiB", "5.6 minutes on 32 vCPUs, with 14 GiB"]}, {"method": "RPA+ on HSE06's orbitals", "program": "dft", "how": "HSE06's value, plus the change from HSE06 to exact exchange with random-phase correlation and a local short-range correction, evaluated once on HSE06's orbitals. That is for the whole cell of 80 sites at 500 eV, without the cores' correlation, at the one k-point (½, ½, 0).", "known_error": "It missed 5 measured barriers in oxides by 0.47 eV on average (at worst 1.16 too low). Other k-points moved its change by up to 0.05 eV in five hops in Si and Ge.", "barrier_eV": 2.05, "each_run_with_its_scf": ["7.3 minutes on 32 vCPUs, with 20 GiB", "6.9 minutes on 32 vCPUs, with 20 GiB"]}, {"method": "CCSD(T) embedded in RPA+", "program": "dft", "how": "The value in RPA+ on HSE06's orbitals, plus the change when coupled cluster with singles, doubles and perturbative triples replaces it for a region around the defect, in the same cell and at the same k-point. It keeps about 8 to 11 virtual natural orbitals for each occupied one, with an MP2 correction for more. The rest of the crystal stays in RPA+.", "known_error": "It missed 5 measured barriers in oxides by 0.46 eV on average (at worst 1.13 too low). A larger region or more virtual orbitals moved it by up to 0.03 eV in five simple closed-shell hops.", "why_null": "It wasn't run, since a region of whole shells, with all the nearest neighbours of the atoms that change, would have over about 48 occupied orbitals, the limit that was set for these machines' memory.", "barrier_eV": null}], "structures": {"about": "r²SCAN's places in the smaller cell, in Å, of the atoms near the change, at the minimum and then at the saddle, where like atoms are paired by nearness. The saddle needn't lie beside the minimum, so the arrows needn't show a single hop, and an atom's periodic image may be nearer to the guest than the place that is shown.", "unit_cell_ang": [[4.759, 0.0, 0.0], [-2.379, 4.121, 0.0], [0.0, 0.0, 12.995]], "supercell_ang": [[4.759, 8.242, 0.0], [-4.759, 8.242, 0.0], [0.0, -5.495, 8.663]], "atoms": ["Ge 0.00 0.00 0.00 → 0.00 -1.37 -1.08", "Al 0.02 -2.83 -0.87 → -0.36 -3.46 -0.58", "Al 0.00 0.00 -2.20 → 0.37 0.71 -1.58", "Al 0.00 0.00 2.20 → 0.04 -0.01 1.39", "O 0.95 -4.20 -0.02 → 1.00 -4.29 0.06", "O -1.00 1.46 -2.29 → -0.99 1.55 -2.22", "O 0.98 -1.69 0.00 → 0.90 -1.28 0.53", "O -1.63 -2.83 0.00 → -1.91 -2.97 0.09", "O 1.76 0.13 -2.29 → 1.92 0.22 -2.25", "O -0.76 -1.59 -2.29 → -0.90 -1.47 -2.70", "O -1.00 -1.46 2.29 → -0.97 -1.39 2.21", "O 1.76 -0.13 2.29 → 1.68 -0.05 2.28", "O -0.76 1.59 2.29 → -0.70 1.49 2.15", "O -0.73 -4.03 -2.16 → -0.88 -4.11 -2.17", "O 0.98 1.69 0.00 → 0.89 1.37 0.00", "O -1.95 0.00 0.00 → -1.51 -0.01 0.12", "O 1.49 -2.80 -2.26 → 1.51 -2.73 -2.28", "O 1.68 2.69 -2.26 → 1.55 2.59 -2.18", "O -1.60 -5.32 -0.02 → -1.55 -5.34 0.02", "Al -2.38 -4.11 -1.31 → -2.60 -4.15 -1.37", "Al 2.44 1.43 -0.86 → 2.61 1.40 -0.79", "Al 0.00 -2.79 -3.51 → -0.04 -2.73 -3.55", "O 0.91 -1.34 -4.31 → 0.97 -1.35 -4.37", "O 0.71 1.45 -4.31 → 0.71 1.48 -4.30", "O -1.61 -0.11 -4.31 → -1.72 -0.02 -4.46", "O 0.71 -1.45 4.31 → 0.70 -1.47 4.33", "O 0.91 1.34 4.31 → 0.89 1.40 4.34", "O -1.61 0.11 4.31 → -1.62 0.13 4.29", "Al 0.00 -5.49 0.81 → 0.08 -5.60 0.96", "Al 0.00 2.80 -3.02 → -0.07 2.86 -3.12", "Al 2.39 -4.12 -1.31 → 2.36 -4.09 -1.35", "Al 0.02 2.83 0.87 → 0.00 2.74 0.85", "O -0.72 -4.24 2.16 → -0.70 -4.22 2.13", "Al -2.46 -1.40 0.87 → -2.40 -1.38 0.90", "Al 2.44 -1.43 0.87 → 2.52 -1.39 0.93", "Al -2.46 1.40 -0.87 → -2.35 1.34 -0.81", "Al 2.43 -1.40 -3.02 → 2.41 -1.36 -3.06", "Al -2.43 -1.40 -3.02 → -2.52 -1.36 -3.09", "Al 2.43 1.40 3.03 → 2.42 1.38 3.01", "Al 0.00 -2.80 3.03 → 0.01 -2.75 2.96", "Al -2.43 1.41 3.03 → -2.36 1.37 3.00", "Al 2.42 1.39 -3.51 → 2.43 1.39 -3.56", "Al -2.37 -4.12 1.32 → -2.42 -4.13 1.40", "Al 0.00 0.00 -5.24 → 0.00 0.00 -5.12", "Al 0.00 0.00 5.25 → -0.03 0.03 5.16", "Al -2.41 1.40 -3.51 → -2.41 1.40 -3.51", "Al -2.42 -1.39 3.52 → -2.40 -1.36 3.50", "Al 0.00 2.79 3.52 → 0.02 2.76 3.47", "Al 2.42 -1.39 3.52 → 2.35 -1.38 3.49", "O 1.49 2.80 2.26 → 1.45 2.74 2.16", "O 1.68 -2.69 2.26 → 1.73 -2.73 2.30", "O -3.17 -0.11 2.26 → -3.13 -0.13 2.21", "O -3.17 0.11 -2.26 → -3.09 0.13 -2.17", "Al 0.00 -5.49 -3.00 → 0.01 -5.49 -3.01", "O -1.63 2.83 0.00 → -1.62 2.83 0.00", "O 3.26 0.00 0.00 → 3.37 0.00 0.04", "O 3.16 -2.92 0.03 → 3.09 -2.88 0.01"]}, "run_times": ["r²SCAN single point, in the DFT code, 2 runs (81 atoms): 7 to 8 s each on 16 vCPUs (AMD EPYC).", "HSE06 single point, in the DFT code, 2 runs (81 atoms): 20 to 23 s each on 16 vCPUs (AMD EPYC).", "RPA+ single point on r²SCAN's orbitals, in the DFT code, 2 runs (81 atoms): 324 to 339 s each on 32 vCPUs (AMD EPYC).", "RPA+ single point on HSE06's orbitals, in the DFT code, 2 runs (81 atoms): 417 to 437 s each on 32 vCPUs (AMD EPYC)."]}